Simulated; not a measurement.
{"formula": "BaZrN2", "space_group": "P4/nmm", "property": "Seebeck coefficient against doping and temperature", "of": {"carriers": "electrons"}, "method": {"name": "Boltzmann equation at a constant relaxation time, on HSE06's bands with spin–orbit coupling, as our own script fitted them to its levels and r²SCAN's", "program": "The DFT code and BoltzTraP2 26.3.1", "known_error": "In our only tests with gaps over 1 eV in r²SCAN, on three oxides and TiCoSb, whose gaps reach 2.2 eV, it fell short of all 14 measured coefficients, typically by a third. Our checks add no k-points between the lines that a note describes, so a value can occasionally be off by several times what they show, above all where many bands cross near an edge, as in a supercell."}, "notes": ["Each mass is that of one parabolic band with as many electrons and the same conductivity or Seebeck coefficient.", "While one sign of carrier conducts, the coefficient depends on how the relaxation time changes with energy, and not on its length. The second set of values has scattering in proportion to the density of states, which in doped crystals missed measurements by more, nearly always falling short, and sometimes had the wrong sign.", "The highest power factor is sought among the dopings of 10¹⁷ to 10²¹ per cm³ that give the coefficient the carriers' own sign, and leave the Fermi level within 0.5 eV of the gap.", "Doping only moves the Fermi level in the static crystal's bands, which is crude at 10²¹ per cm³. Phonon drag and polarons are left out, and whether the crystal can be so doped or so heated isn't calculated.", "The remaining notes are on the crystal's structure and ground state.", "The gap in r²SCAN is typically 20 to 30% too narrow, by our tests."], "caution": "Some of these results are doubtful; see the notes after them.", "values": {"net_doping_per_cm3": [1e+18, 1e+19, 1e+20, 1e+21], "seebeck_coefficient_microvolt_per_K": {"300 K": [-458, -260, -75, null], "600 K": [-518, -320, -126, null], "900 K": [-555, -357, -162, null]}, "seebeck_coefficient_with_scattering_by_density_of_states_microvolt_per_K": {"300 K": [-454, -256, -71, null], "600 K": [-512, -313, -118, null], "900 K": [-543, -345, -147, null]}, "seebeck_coefficient_by_axis_microvolt_per_K": {"a": {"300 K": [-458, -260, -75, null], "600 K": [-518, -320, -126, null], "900 K": [-555, -357, -162, null]}, "c": {"300 K": [null, null, null, null], "600 K": [null, null, null, null], "900 K": [null, null, null, null]}}, "conductivity_over_relaxation_time_1e18_per_ohm_m_s": {"300 K": [0.084, 0.84, 8.0, null], "600 K": [0.081, 0.8, 7.8, null], "900 K": [0.078, 0.77, 7.5, null]}, "conductivity_over_relaxation_time_by_axis_1e18_per_ohm_m_s": {"a": {"300 K": [0.13, 1.3, 12, null], "600 K": [0.12, 1.2, 12, null], "900 K": [0.12, 1.2, 11, null]}, "c": {"300 K": [null, null, null, null], "600 K": [null, null, null, null], "900 K": [null, null, null, null]}}, "undoped_seebeck_coefficient_microvolt_per_K": {"900 K": -448}, "undoped_seebeck_coefficient_with_scattering_by_density_of_states_microvolt_per_K": {"900 K": -1004}, "undoped_seebeck_coefficient_by_axis_microvolt_per_K": {"a": {"900 K": -467}, "c": {"900 K": 1271}}, "undoped_conductivity_over_relaxation_time_1e18_per_ohm_m_s": {"900 K": 3.8e-05}, "undoped_conductivity_over_relaxation_time_by_axis_1e18_per_ohm_m_s": {"a": {"900 K": 5.6e-05}, "c": {"900 K": 1.2e-06}}, "undoped_carriers_of_each_sign_per_cm3": {"900 K": 340000000000000.0}, "fermi_level_above_the_conduction_band_bottom_eV": {"300 K": [-0.08, -0.02, 0.09, null], "600 K": [-0.21, -0.08, 0.08, null], "900 K": [-0.34, -0.16, 0.06, null]}, "conductivity_mass_in_electron_masses": {"300 K": [0.34, 0.34, 0.35, null], "600 K": [0.35, 0.35, 0.36, null], "900 K": [0.36, 0.36, 0.38, null]}, "seebeck_mass_in_electron_masses": {"300 K": [0.76, 0.74, 0.56, null], "600 K": [0.61, 0.6, 0.52, null], "900 K": [0.54, 0.53, 0.49, null]}, "highest_power_factor_over_relaxation_time_1e10_W_per_m_K2_s": {"300 K": 6.9, "600 K": 13, "900 K": 20}, "doping_at_that_power_factor_per_cm3": {"300 K": 3e+19, "600 K": 6e+19, "900 K": 9e+19}, "seebeck_coefficient_at_that_power_factor_microvolt_per_K": {"300 K": -169, "600 K": -170, "900 K": -168}, "gap_of_these_bands_eV": 2.01}, "structure": {"origin_choice": 2, "cell": {"a": 4.17, "c": 8.404}, "sites": [["Ba", "2c", 0.25, 0.25, 0.3481], ["Zr", "2c", 0.25, 0.25, 0.9124], ["N", "2a", 0.75, 0.25, 0], ["N", "2c", 0.25, 0.25, 0.6755]], "relaxed_in": "r²SCAN", "starting_structure": "a calculated one from the Materials Project"}, "ground_state": {"method": "r²SCAN", "program": "dft", "energy_above_hull_meV_per_atom": 0, "magnetic_order": "none"}, "notes_on_the_results": {"notes": ["The bands are r²SCAN's, corrected by a fit to HSE06's own levels at 42 k-points. Near the edges the fit misses a point that is left out of it by about 3 meV, on average.", "The bands have a gap of 2.01 eV, against a gap of 1.41 eV in r²SCAN with spin–orbit coupling.", "Within 0.3 eV of their bottom, the conduction bands have minima at Γ (one valley).", "The sums count the calculated bands' states within 1.2 eV of the band edges, with BoltzTraP2's limit on the Fermi function's argument (fd._FD_XMAX) set to 60. For the second set, our script finds the mean squared velocity at each energy in bins of 0.005 meV, on up to eight randomly shifted k-meshes.", "BoltzTraP2 interpolated the bands from 335 k-points that symmetry leaves distinct, and misses further points near the edges by about 1 meV. The crystal's lattice planes lie up to 8.4 Å apart, so each k-point near a band edge was put on a line of 12 across the zone, at right angles to those planes. As a check, the sums were repeated with lines of half as many, and with a Fourier series that is smoother from one line to the next, each time with other random shifts. That changes the given tables of Seebeck coefficients and conductivities by 4% or less, with a coefficient's size taken as at least 86 μV/K and at most 500. The values along an axis are null wherever it conducts under 2% as well as the best, since the fit's errors of a few meV can exceed the bands' own dispersion along it.", "The undoped values hang on the gap, and the coefficient above all on the assumption that electrons and holes have the same relaxation time. At 900 K they hold only for a perfect crystal, since a real one's defects can outnumber so few carriers. At 300 and 600 K so few carriers cross the gap that they aren't given.", "A Seebeck coefficient is also null where the Fermi level would lie over 0.5 eV beyond the gap, which wasn't calculated.", "The values without an axis are for grains of all orientations side by side. It can conduct under 5% as well along c as it does at best, so the coefficient there is of little use.", "The remaining notes are on the crystal's structure and ground state.", "Learned potentials relaxed some other structures of this formula and put them higher, and DFT didn't calculate them, so one may still be lower."]}, "run_times": {"this_property": ["r²SCAN+SOC single point with band energies, 4 runs (8 atoms, 64 k-points): from 11 s (bands at 40 k-points) to 23 s (bands at 163 k-points) on 16 vCPUs, summing to 66 s.", "r²SCAN+SOC single point with band energies, 2 runs (8 atoms, 64 k-points): 13 s (bands at 3 k-points) and 21 s (bands at 12 k-points) on 4 vCPUs (AMD EPYC).", "Gaussian-process model of a hybrid's correction to the bands, 3 runs: 1 s each on 4 vCPUs (Intel Xeon), summing to 3 s.", "HSE06+SOC single point with band energies, 2 runs (8 atoms, 75 k-points, light settings): 85 s (bands at 12 k-points) and 2.0 min (bands at 18 k-points) on 16 vCPUs (AMD EPYC).", "BoltzTraP2, band interpolation and Boltzmann transport, 3 runs (8 atoms, 7 bands): from 16 s (217 irreducible k-points) to 22 s (335 irreducible k-points) on 4 vCPUs (Intel Xeon), summing to 55 s.", "BoltzTraP2, band interpolation and search for valleys (8 atoms, 7 bands, 178 irreducible k-points): 5 s on 4 vCPUs (Intel Xeon).", "Together these used 78 vCPU-minutes."]}}